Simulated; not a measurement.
{"formula": "La4Si2O7Se3", "space_group": "I4_1/amd", "property": "point defect", "of": {"defect": "V on La's site", "site": ["La", "16h", 0, 0.0094, 0.3343]}, "method": {"name": "r²SCAN supercell at one k-point, searched from several starting structures in PBEsol, relaxed in VASP, given its energies by single points in our DFT code, corrected for its size, and set against HSE06's band edges", "program": "VASP 6.6.1 for the supercells' structures, with our DFT code for their energies, our DFT code for the band edges and the permittivity, our DFT code for the search for higher spins, and pydefect 0.10.1 for the correction", "known_error": "Twenty-nine levels of Ti to Cu, nearly all in tetrahedral semiconductors, were 0.2 eV from measured ones on average, but both in gaps of over 3.5 eV were 0.8 too high; formation energies were 0.5 eV off for Schottky and Frenkel pairs, nearly all in halides, and a like calculation of neutral oxygen vacancies was 0.8 eV off. All those tests but the oxygen vacancies' had VASP's energies for the supercells, and not our DFT code's. For those energies the cells weren't relaxed again in our DFT code, which would usually change the energies only slightly. A capture's relaxation and emission peak are more sensitive to that."}, "notes": ["The remaining notes are on the crystal's structure and ground state.", "The gap in r²SCAN is typically 20 to 30% too narrow, by our tests."], "values": {"host_band_gap_eV": 3.33, "stable_charges": [1, 0, -1, -2], "transition_levels": [{"charges": "+1/0", "above_valence_band_eV": 0.24, "below_conduction_band_eV": 3.09}, {"charges": "0/-1", "above_valence_band_eV": 1.07, "below_conduction_band_eV": 2.26}, {"charges": "-1/-2", "above_valence_band_eV": 3.09, "below_conduction_band_eV": 0.24}], "formation_energy_with_fermi_level_at_valence_band_top_eV": {"+2": 1.72, "+1": 1.59, "0": 1.83, "-1": 2.9, "-2": 5.99}, "formation_energy_with_fermi_level_in_mid_gap_eV": 1.23, "growth_for_these_energies": {"favours_the_defect": "most", "chemical_potentials_from_elements_at_0_K_eV": {"V": -1.92, "La": -5.38}, "in_equilibrium_with": ["solid SiO₂ from the Materials Project", "solid La₂SiO₄Se from the Materials Project", "solid V₅Se₈ from the Materials Project", "solid V₃Se₄ from the Materials Project"]}, "unpaired_electrons": {"+1": null, "0": 2, "-1": 3, "-2": 4}, "capture_of_a_carrier": {"charge_before": 0, "captures": "electron", "zero_phonon_line_eV": 2.26, "relaxation_energy_eV": 0.67, "mean_phonon_energy_meV": 43, "huang_rhys_factor": null, "classical_barrier_to_nonradiative_capture_eV": null, "emission_peak_if_radiative_eV": 1.59, "emission_width_at_300_K_eV": 0.48}}, "structure": {"origin_choice": 2, "cell": {"a": 12.307, "c": 14.75}, "sites": [["La", "16g", 0.1719, 0.4219, 0.875], ["La", "16h", 0, 0.0094, 0.3343], ["Si", "16h", 0, 0.1266, 0.0944], ["O", "8e", 0, 0.25, 0.1376], ["O", "16h", 0, 0.0274, 0.1698], ["O", "32i", 0.1155, 0.1098, 0.0421], ["Se", "4a", 0, 0.75, 0.125], ["Se", "4b", 0, 0.25, 0.375], ["Se", "16f", 0.3529, 0, 0]], "relaxed_in": "r²SCAN", "starting_structure": "a calculated one from the Materials Project"}, "ground_state": {"method": "r²SCAN", "program": "our DFT code", "energy_above_hull_meV_per_atom": 0, "magnetic_order": "none"}, "notes_on_the_results": {"notes": ["Charges from +2 to −2 were calculated, in a supercell of 64 atoms whose images lie 11.4 Å apart. There, at one mean-value k-point, away from Γ, VASP relaxed 33 defect structures with PBEsol, and then, with r²SCAN, the best at each charge that the defect held. A relaxation stops, often at its first step in the second functional, once it is predicted to gain under 4 meV more in the first or 8 meV in the second, and that gain is counted. One that runs out of steps may have up to 50 meV left. The size correction (after Kumagai and Oba) uses a static permittivity of 17.6 to 18.1 by axis. Of two sites it is on the one that is lowest in PBEsol at a charge of +2. Its other charges were started only there, and on another site its levels may differ.", "Aligned by the mean electrostatic potential, HSE06's valence-band top lies 0.29 eV below r²SCAN's, and its conduction-band bottom 0.32 eV above r²SCAN's, whose gap is 2.73 eV with the supercell's settings. Unless it is said below, a deep level stays put while those edges move, so its depth changes by that edge's shift.", "The formation energies and levels are from single points in our DFT code with r²SCAN, at the same k-point, on the structures that VASP relaxed: the perfect cell's and the defect's at charges of +2, +1, 0, −1 and −2. The elements' energies are our DFT code's too, as the chemical potentials are. The structures, the spins, the orbitals that decide which states count and the relaxation that follows a capture are VASP's. So are r²SCAN's own gap and band edges above, and the energy by which the perfect crystal traps a carrier, which therefore compares only roughly with the energies here.", "At a charge of +1, with one unpaired electron and 76% of the atoms' spin on one V, it has 2 O at 1.98 to 2.27 Å and 3 Se at 2.41 to 2.50 Å, where La had 3 O at 2.44 to 2.55 Å and 3 Se at 3.04 Å (of which 1 O is now 3.85 Å away and 1 Se is now 3.94 Å away), and lies 1.1 Å off the site. At a charge of 0, with two unpaired electrons and 92% of the atoms' spin on one V, it has 2 O at 2.05 to 2.18 Å and 3 Se at 2.49 to 2.68 Å, where La had 3 O at 2.44 to 2.55 Å and 3 Se at 3.04 Å (of which 1 O is now 3.71 Å away and 1 Se is now 3.83 Å away), and lies 1.0 Å off the site. At a charge of −1, with three unpaired electrons and 97% of the atoms' spin on one V, it has 2 O at 2.18 to 2.23 Å and 3 Se at 2.65 to 2.73 Å, where La had 3 O at 2.44 to 2.55 Å and 3 Se at 3.04 Å (of which 1 O is now 3.69 Å away and 1 Se is now 3.82 Å away), and lies 1.0 Å off the site. At a charge of −2, with four unpaired electrons and 90% of the atoms' spin on one V, it has 2 O at 2.26 to 2.30 Å and 3 Se at 2.74 to 2.85 Å, where La had 3 O at 2.44 to 2.55 Å and 3 Se at 3.04 Å (of which 1 O is now 3.77 Å away and 1 Se is now 3.83 Å away), and lies 0.9 Å off the site.", "At a charge of +2 it or the atoms near it can rearrange, but the best such structure that was found misses being stable by 0.13 eV where it comes nearest: it has 2 O at 1.97 to 2.12 Å and 3 Se at 2.28 to 2.46 Å, where La had 3 O at 2.44 to 2.55 Å and 3 Se at 3.04 Å (of which 1 O is now 3.89 Å away and 1 Se is now 4.08 Å away), and lies 1.2 Å off the site.", "Where a closed shell's last filled and first empty orbitals lay close in energy and were at least partly localised, our DFT code relaxed it in r²SCAN both without spin and as a triplet. For the charge of +2, where they lay 0.56 eV apart, the triplet puts a hole into the valence band, and so isn't counted as a state of the defect; its total energy is 0.05 eV lower than the closed shell's. With the true, wider gap the defect might hold such a triplet, so the spin at +2 is unsure in r²SCAN. No state with opposed spins and no net moment was sought.", "At a charge of 0 the defect can capture an electron from the conduction-band bottom, which frees 2.26 eV. The atoms then move, by 2.8 amu^½ Å in mass-weighted distance, and give 0.67 eV to phonons, so the emission peaks at 1.59 eV. Of that relaxation, 0.25 eV is the correction for the cell's size, mostly for the ions' polarisation beyond it. The motion and its forces are only those within the cell. By the forces that set off that motion, the phonons' mean energy is 43 meV. That makes the band 0.40 eV wide at half its height in the cold, and 0.48 eV at 300 K. The classical barrier to capture and the Huang–Rhys factor are too sensitive to the small forces that were left on the initial structure to be given. Any error in HSE06's gap passes into these energies. Stiff modes rule the phonons' mean energy, so a Huang–Rhys factor made from it would be a lower bound. This isn't the light of a transition within V's own d or f shells, which wasn't calculated. In our tests in GaN, this method's emission peaks were 0.15 to 0.9 eV too low.", "Where V has a partly filled d or f shell, its levels are less sure, since r²SCAN misplaces such a shell. The spin isn't settled, since with three unpaired electrons the charge of +1 lies only about 0.15 eV higher than with one. Much of the conduction-band bottom lies on La, whose 4f levels r²SCAN misplaces, so the defect's levels are less sure than usual. That near the conduction-band bottom, and at so high a charge, (−1/−2) may not lie in the gap at all, given the error of the correction for the cell's size.", "O₂ is taken as no richer than at 1000 K and 1 bar, and all else is at 0 K. With the Fermi level less than 0.43 eV below the conduction-band bottom its energy is below zero, so it would form until it had pushed the Fermi level back.", "The level (+1/0) lies inside r²SCAN's own valence band, and would leave the gap if it moved with that edge to HSE06's. The level (−1/−2) lies inside r²SCAN's own conduction band, and would leave the gap if it moved with that edge to HSE06's. By this method, the last hole at a charge of +1 is bound hardly more deeply, if at all, than one that traps itself in the perfect crystal, which gains 0.52 eV with its self-interaction avoided. So it may belong or pass to the host, and that charge may not be stable. Only the nearest neighbours are listed, so longer bonds may be left out. HSE06 often makes so wide a gap too narrow, by a few tenths of an eV or, in the widest, by over 2 eV, so levels may lie further from one edge or both than is given, and one just inside the true gap may be missed. The edges' error also passes into the formation energies of charged states, and of those with a shallow or localised carrier."]}, "run_times": {"this_property": ["Our DFT code, r²SCAN single point (64 atoms, 2×2×2 k-mesh): 23 s on 4 vCPUs (AMD EPYC).", "Our DFT code, HSE06 single point with band energies (64 atoms, 2×2×2 k-mesh, bands at 1 k-point): 14 min on 32 vCPUs (AMD EPYC).", "Our DFT code, r²SCAN single point with band energies (64 atoms, 16 k-points, bands at 4 k-points): 23 s on 16 vCPUs (AMD EPYC).", "Our DFT code, r²SCAN DFPT Γ-point phonons, permittivity and Born charges with their ground state (64 atoms, 16 k-points, further k-points of its own for the field's response): 5.2 min on 16 vCPUs (AMD EPYC).", "pydefect, finite-size charge corrections, 33 runs: 2 to 4 s each on 4 vCPUs, summing to 80 s.", "Our DFT code, r²SCAN relaxation of a supercell's atoms, to compare its spins, 2 runs (64 atoms, 1 k-point): 47 s (2 steps) and 7.8 min (spin-polarised, 8 steps) on 4 vCPUs (AMD EPYC).", "Our DFT code, r²SCAN single point, 6 runs (64 atoms, 1 k-point): from 57 s (charged cell) to 2.3 min (spin-polarised, charged cell) on 4 vCPUs (Intel Xeon), summing to 9.7 min.", "Its runs, timed or not, include those on the perfect crystal, and any on an element, but not those behind its hull of competing phases."]}}